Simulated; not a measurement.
{"formula": "Ba2Rh2Sn3", "space_group": "C2/m", "property": "electric field gradients and quadrupole couplings", "method": {"name": "r²SCAN", "program": "dft", "known_error": "In our tests on 74 crystals, 83 quadrupole couplings of various elements lay typically 10% from the measured ones, and within 25% four times in five, though small ones can be far off."}, "notes": ["The gradients are for atoms at rest. Vzz is the tensor's principal value of largest size. A coupling is the size of eQVzz/h, for the isotope's tabulated quadrupole moment Q (Stone, IAEA, INDC(NDS)-0833, 2021). A site's number counts its element's sites in the structure's order.", "Spin–orbit coupling is left out, which can move the gradients at and beside Sn. In our tests it moved some heavy elements' by next to nothing, and Bi's in Bi₂Se₃ by over half."], "caution": "Some of these results are doubtful; see the notes after them.", "structure": {"cell": {"a": 12.216, "b": 4.361, "c": 8.184, "beta": 121.31}, "sites": [["Ba", "4i", 0.3625, 0, 0.2331], ["Rh", "4i", 0.3759, 0, 0.7903], ["Sn", "2a", 0, 0, 0], ["Sn", "4i", 0.1492, 0, 0.4415]], "relaxed_in": "r²SCAN", "starting_structure": "a calculated one from the Alexandria database"}, "values": {"sites": {"Ba": {"Vzz_1e21_V_per_m2": -17.9, "asymmetry": 0.4, "Vzz_axis": "towards a neighbouring Rh", "isotope": "137Ba", "quadrupole_coupling_size_MHz": 102, "highest_NQR_line_MHz": 52.3}, "Rh": {"Vzz_1e21_V_per_m2": 3.8, "asymmetry": 0.56}, "Sn1": {"Vzz_1e21_V_per_m2": 22.1, "asymmetry": 0.97}, "Sn2": {"Vzz_1e21_V_per_m2": 6.26, "asymmetry": 0.87}}}, "ground_state": {"method": "r²SCAN", "program": "dft", "energy_above_hull_meV_per_atom": 89, "magnetic_order": "none"}, "notes_on_the_results": {"notes": ["At Rh, Sn1 and Sn2, a coarser mesh of k-points may change the gradient by up to a quarter, or by 0.04 × 10²¹ V/m² where it is small.", "Where the asymmetry is near 1, Vzz's sign and axis say little."]}, "run_times": {"this_property": ["r²SCAN single point with electric field gradients, 2 runs (7 atoms): 15 s (1,080 k-points) and 42 s (2,304 k-points) on 16 vCPUs."]}}